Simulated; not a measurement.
{"material": "amorphous SiO₂/largely crystalline HfO₂ with an oxide layer of 50% Lu and 50% P", "family": "dipole layers between amorphous silica and largely crystalline hafnia", "design": {"dopant": "P", "codopant": "Lu", "share": 50}, "added_cations_1e14_per_cm2": {"Lu": 3.63, "P": 3.63}, "method": "Learned potentials made this structure. NEP89 quenched the two films, and PET-MAD relaxed them, and then, with every mass set to 25 u, melted the middle of the stack at 5000 K, held it at 3200 K for 4.5 ps, cooled it to 1400 K in 9 ps and then to 100 K, and relaxed it. r²SCAN at 500 eV (PAW, Γ point, dipole correction) then relaxed it for up to 12 steps, towards 0.12 eV/Å. Atoms tagged 0 stayed where the potentials put them, and those tagged 2 moved as one body. The undoped stacks' and crystalline oxides' values were calculated beforehand in the DFT code, with the same PAW files. A threshold shift is the vacuum step of a blank, which is the same stack with a layer of HfO₂, less this stack's. In trials with P alone, no chain of bonds joined the silica to the hafnia in 3 of 16 cells. The shift of such a cell is that of two separate faces with the oxide between them, and not of a bonded gate stack.", "check_against_measurements": "This method missed its check: for six elements, differences between mean shifts were 0.32 V off, where 0.25 was allowed and predicting no change gives 0.44. That supports a large change's direction, and not its size. The other quantities are unchecked. No measured shift was compared for Lu. No measured shift was compared for P.", "limits": "There is no silicon channel, gate metal or fixed charge, and the layer was put at the interface by hand. The potentials have no explicit long-range electrostatics. PET-MAD's energies favour large dipoles more than r²SCAN's do, so it probably exaggerates differences between layers. The slab's free faces can set its gap. The melt's height is fixed by an assumed volume for each oxide, which the added thickness mostly repeats.", "note": "This is one small glass. Its step scatters from glass to glass by 0.6 to 1.2 V, depending on the layer, so only the mean of many is a prediction. A state's shares are as the DFT code divides it among the atoms, and another division would give other shares.", "zero_of_the_shifts": "The blank only adds HfO₂ to HfO₂, which should shift nothing, yet its vacuum step lies 0.26 ± 0.05 V from that of the stack with no layer, for an unknown cause. So the zero of these shifts is unsure by about that much, and those from the blank were mostly more negative than the measured ones.", "threshold_shift_of_all_cells_V": {"mean": -0.295, "standard_error": 0.094, "cells": 126, "mean_from_the_stack_with_no_layer": -0.034}, "r2SCAN": {"vacuum_step_hafnia_less_silica_eV": 0.692, "slab_gap_eV": 3.051, "highest_filled_state_shares": {"Si": 0.0, "O": 0.96, "Hf": 0.04, "P": 0.0, "Lu": 0.0}, "lowest_empty_state_shares": {"Si": 0.24, "O": 0.66, "Hf": 0.05, "P": 0.0, "Lu": 0.05}, "threshold_shift_V": -2.236, "largest_force_left_eV_per_angstrom": 0.103, "dopants": {"Lu": {"effective_coordination_number": 4.73, "oxygen_bond_angstrom": 2.202, "share_of_its_oxygens_on_Si": 0.1, "share_of_its_oxygens_on_Hf": 0.65}, "P": {"effective_coordination_number": 3.97, "oxygen_bond_angstrom": 1.539, "share_of_its_oxygens_on_Si": 0.06, "share_of_its_oxygens_on_Hf": 0.62}}, "Si_O_Si_bridges": 44, "oxygens_on_one_Si": 7, "O_O_bonds": 0}, "structure_from_the_learned_potentials": {"cell_angstrom": [10.5, 10.5, 30.0], "elements": "Si O Si Si Si O O O O Si O O Si O O O O O Si O O Si O O Si Si O Si O Si O O O O Si O O Si O Si O O O Si Si O Si Si Si O Si O O O Si O O O O O O O O Si O O O O O Si O O Hf O Hf O O O O O O Hf O O O Hf Hf O Hf O O Hf Hf Hf O O Hf O Hf O O Hf Hf Hf O Hf O O O Hf O O Hf Hf Hf O O O O O O Hf O O Hf O O O O O O O O O O Hf O O Hf Hf O O O O O O O P O P O O O Lu O O O O P O Lu Lu O O Lu O O P", "tags": "000010011100010000011100110110011101101110000110110000111001101111001000221212122212212122222111211121122122221122122121122111222221111112111111111111111111111111111111", "positions_angstrom": [[8.664, 9.329, 6.419], [10.185, 8.838, 6.359], [7.684, 6.596, 6.273], [7.259, 2.282, 8.698], [7.842, 8.516, 11.79], [2.057, 10.131, 6.34], [5.978, 1.662, 7.905], [2.405, 5.711, 11.463], [4.17, 7.468, 12.258], [2.725, 2.326, 9.303], [9.453, 3.037, 5.426], [3.985, 9.291, 7.816], [4.941, 5.082, 6.446], [10.079, 10.317, 9.598], [10.035, 4.465, 7.675], [1.264, 8.725, 8.404], [8.048, 9.364, 7.94], [1.68, 3.224, 8.472], [7.469, 8.053, 8.739], [8.989, 8.521, 16.335], [3.542, 7.334, 9.641], [10.234, 7.593, 15.829], [6.226, 5.941, 5.929], [8.746, 0.332, 5.809], [5.169, 4.362, 9.405], [3.732, 6.447, 10.976], [8.416, 2.32, 7.583], [9.099, 0.588, 10.687], [4.053, 3.196, 9.613], [5.539, 1.998, 6.359], [4.389, 0.881, 6.088], [10.403, 5.656, 12.504], [7.923, 7.999, 10.259], [7.88, 1.349, 9.914], [3.386, 0.126, 7.13], [2.083, 1.651, 10.62], [0.418, 4.878, 10.103], [2.026, 5.938, 6.293], [8.598, 9.957, 11.755], [4.799, 9.055, 12.049], [6.659, 3.667, 9.351], [6.88, 1.986, 5.436], [7.811, 8.13, 5.671], [4.512, 8.522, 9.117], [0.859, 4.606, 8.589], [10.044, 1.626, 11.472], [1.104, 1.857, 11.904], [1.22, 8.806, 6.783], [1.004, 4.91, 11.619], [4.946, 5.39, 10.665], [9.922, 4.499, 6.046], [8.8, 5.603, 5.65], [1.813, 5.718, 7.894], [5.887, 7.891, 8.598], [9.102, 6.014, 13.369], [1.219, 3.438, 12.24], [4.236, 10.094, 13.127], [4.932, 5.23, 8.049], [3.539, 5.602, 5.827], [1.392, 8.911, 11.163], [1.549, 0.861, 13.078], [0.9, 5.006, 5.53], [4.69, 9.443, 10.466], [0.811, 9.309, 9.815], [6.371, 8.824, 12.366], [8.37, 7.272, 12.657], [4.967, 3.49, 6.135], [1.839, 7.519, 6.04], [0.814, 8.646, 15.105], [8.409, 1.913, 6.012], [7.998, 6.759, 7.887], [3.024, 1.074, 8.373], [6.28, 5.382, 23.048], [7.392, 3.632, 22.758], [3.154, 0.332, 20.476], [10.113, 0.13, 22.56], [8.893, 9.923, 19.797], [7.722, 1.883, 24.572], [3.721, 2.502, 20.104], [4.913, 1.88, 24.524], [10.112, 3.625, 22.556], [3.616, 0.13, 24.147], [8.816, 5.028, 17.972], [2.143, 0.129, 22.755], [7.393, 0.135, 22.759], [7.874, 10.071, 16.805], [1.028, 1.88, 23.037], [3.963, 5.237, 20.031], [1.03, 8.88, 23.04], [2.471, 8.881, 24.57], [2.471, 1.882, 24.563], [8.868, 3.63, 24.145], [1.03, 5.378, 23.038], [5.438, 3.621, 20.321], [10.48, 8.147, 18.696], [3.445, 10.218, 15.854], [6.281, 8.884, 23.046], [3.697, 7.564, 18.631], [7.707, 5.87, 19.503], [6.272, 5.554, 20.977], [4.864, 0.133, 22.564], [4.867, 7.361, 20.461], [0.375, 4.6, 17.369], [8.867, 0.132, 24.147], [7.724, 5.381, 24.574], [1.789, 10.311, 14.74], [10.165, 1.881, 24.517], [4.914, 5.381, 24.523], [2.142, 7.13, 22.756], [6.277, 1.883, 23.047], [5.502, 3.929, 18.194], [0.571, 3.163, 18.887], [3.616, 7.129, 24.148], [3.614, 3.63, 24.147], [6.558, 0.045, 19.731], [10.11, 7.129, 22.556], [4.914, 8.88, 24.52], [3.278, 8.693, 20.821], [2.471, 5.38, 24.569], [0.5, 6.535, 16.787], [6.213, 1.724, 20.815], [8.87, 7.13, 24.148], [7.724, 8.886, 24.574], [7.308, 1.318, 18.096], [2.066, 3.812, 20.139], [1.254, 5.498, 20.842], [4.863, 7.13, 22.563], [10.166, 5.378, 24.513], [4.863, 3.63, 22.565], [2.143, 3.632, 22.752], [10.166, 8.875, 24.516], [9.564, 2.925, 16.643], [6.175, 8.843, 20.835], [4.643, 10.445, 19.045], [1.444, 1.878, 20.968], [4.232, 5.643, 17.923], [6.04, 6.573, 18.716], [7.392, 7.134, 22.764], [4.716, 9.161, 17.172], [7.464, 3.336, 17.716], [8.7, 7.446, 20.253], [6.392, 2.727, 13.827], [1.826, 0.013, 19.161], [6.603, 9.182, 18.082], [7.496, 3.802, 19.684], [5.89, 5.232, 13.966], [1.534, 3.829, 15.87], [9.686, 8.579, 19.924], [2.193, 5.069, 18.298], [6.868, 4.1, 14.293], [8.676, 0.954, 15.386], [3.499, 2.538, 14.924], [0.718, 1.23, 15.637], [1.759, 7.376, 19.781], [0.382, 8.786, 20.906], [9.54, 6.523, 14.801], [7.106, 4.028, 15.808], [2.83, 4.855, 13.97], [9.839, 1.459, 16.245], [6.064, 10.216, 15.836], [0.106, 1.064, 19.547], [5.023, 1.039, 14.517], [3.895, 4.766, 16.077], [9.766, 0.573, 17.514], [4.273, 6.358, 14.414], [4.59, 7.375, 16.246], [8.198, 4.616, 13.564], [2.896, 3.921, 15.183]]}, "structure_after_r2SCAN": {"cell_angstrom": [10.5, 10.5, 30.0], "elements": "Si O Si Si Si O O O O Si O O Si O O O O O Si O O Si O O Si Si O Si O Si O O O O Si O O Si O Si O O O Si Si O Si Si Si O Si O O O Si O O O O O O O O Si O O O O O Si O O Hf O Hf O O O O O O Hf O O O Hf Hf O Hf O O Hf Hf Hf O O Hf O Hf O O Hf Hf Hf O Hf O O O Hf O O Hf Hf Hf O O O O O O Hf O O Hf O O O O O O O O O O Hf O O Hf Hf O O O O O O O P O P O O O Lu O O O O P O Lu Lu O O Lu O O P", "tags": "000010011100010000011100110110011101101110000110110000111001101111001000221212122212212122222111211121122122221122122121122111222221111112111111111111111111111111111111", "positions_angstrom": [[8.664, 9.329, 6.419], [10.185, 8.838, 6.359], [7.684, 6.596, 6.273], [7.259, 2.282, 8.698], [7.917, 8.592, 11.769], [2.057, 10.131, 6.34], [5.978, 1.662, 7.905], [2.468, 5.696, 11.287], [4.166, 7.621, 12.162], [2.755, 2.35, 9.291], [9.453, 3.037, 5.426], [3.985, 9.291, 7.816], [4.941, 5.082, 6.446], [10.108, 10.383, 9.574], [10.035, 4.465, 7.675], [1.264, 8.725, 8.404], [8.048, 9.364, 7.94], [1.68, 3.224, 8.472], [7.469, 8.053, 8.739], [9.03, 8.979, 16.136], [3.539, 7.357, 9.613], [10.356, 8.075, 15.849], [6.226, 5.941, 5.929], [8.746, 0.332, 5.809], [5.196, 4.391, 9.414], [3.782, 6.498, 10.956], [8.416, 2.32, 7.583], [9.141, 0.666, 10.669], [4.082, 3.221, 9.596], [5.539, 1.998, 6.359], [4.389, 0.881, 6.088], [10.604, 5.902, 12.498], [7.98, 8.024, 10.247], [7.89, 1.387, 9.914], [3.386, 0.126, 7.13], [2.128, 1.742, 10.633], [0.394, 4.891, 10.096], [2.026, 5.938, 6.293], [8.6, 10.06, 11.723], [4.876, 9.184, 11.97], [6.675, 3.681, 9.329], [6.88, 1.986, 5.436], [7.811, 8.13, 5.671], [4.512, 8.522, 9.117], [0.859, 4.606, 8.589], [10.089, 1.71, 11.434], [1.133, 1.981, 11.893], [1.22, 8.806, 6.783], [1.049, 5.008, 11.588], [5.011, 5.456, 10.645], [9.922, 4.499, 6.046], [8.8, 5.603, 5.65], [1.813, 5.718, 7.894], [5.887, 7.891, 8.598], [9.36, 6.285, 13.434], [1.215, 3.553, 12.263], [4.441, 10.321, 12.991], [4.932, 5.23, 8.049], [3.539, 5.602, 5.827], [1.357, 8.905, 11.149], [1.628, 1.008, 13.058], [0.9, 5.006, 5.53], [4.743, 9.524, 10.385], [0.794, 9.324, 9.805], [6.411, 8.774, 12.297], [8.586, 7.509, 12.723], [4.967, 3.49, 6.135], [1.839, 7.519, 6.04], [0.937, 9.117, 15.142], [8.409, 1.913, 6.012], [7.998, 6.759, 7.887], [3.024, 1.074, 8.373], [6.486, 6.176, 22.818], [7.597, 4.426, 22.528], [3.345, 1.105, 20.246], [10.319, 0.923, 22.33], [8.949, 10.682, 19.674], [7.928, 2.677, 24.342], [3.908, 3.263, 19.886], [5.119, 2.673, 24.294], [10.318, 4.419, 22.326], [3.821, 0.923, 23.917], [8.936, 5.668, 17.72], [2.349, 0.922, 22.525], [7.599, 0.928, 22.528], [8.048, 10.646, 16.617], [1.234, 2.673, 22.807], [4.152, 6.004, 19.832], [1.236, 9.673, 22.81], [2.677, 9.674, 24.34], [2.676, 2.676, 24.333], [9.073, 4.423, 23.915], [1.236, 6.172, 22.808], [5.62, 4.369, 20.162], [10.598, 9.155, 18.41], [3.661, 10.698, 15.738], [6.486, 9.677, 22.816], [3.833, 8.285, 18.372], [7.858, 6.586, 19.252], [6.47, 6.327, 20.749], [5.07, 0.926, 22.334], [5.012, 8.095, 20.265], [0.531, 5.166, 17.198], [9.073, 0.925, 23.917], [7.93, 6.174, 24.344], [1.886, 10.779, 14.851], [10.371, 2.674, 24.286], [5.12, 6.175, 24.293], [2.348, 7.923, 22.526], [6.483, 2.676, 22.817], [5.697, 4.65, 18.029], [0.642, 3.875, 18.757], [3.822, 7.922, 23.918], [3.819, 4.423, 23.917], [6.724, 0.778, 19.555], [10.316, 7.922, 22.326], [5.12, 9.673, 24.29], [3.412, 9.447, 20.57], [2.676, 6.173, 24.339], [0.665, 7.186, 16.943], [6.388, 2.475, 20.594], [9.076, 7.924, 23.918], [7.93, 9.68, 24.344], [7.464, 1.956, 17.891], [2.241, 4.563, 19.937], [1.468, 6.303, 20.563], [5.068, 7.924, 22.333], [10.371, 6.171, 24.283], [5.068, 4.423, 22.335], [2.348, 4.425, 22.522], [10.372, 9.668, 24.286], [9.715, 3.54, 16.442], [6.337, 9.567, 20.623], [4.822, 11.128, 18.822], [1.651, 2.631, 20.75], [4.411, 6.268, 17.723], [6.192, 7.312, 18.49], [7.598, 7.927, 22.534], [4.937, 9.668, 17.072], [7.638, 3.968, 17.579], [8.92, 8.157, 19.934], [6.548, 3.095, 13.64], [2.011, 0.798, 18.932], [6.804, 9.829, 17.926], [7.673, 4.516, 19.516], [6.135, 5.611, 13.696], [1.692, 4.427, 15.661], [9.813, 9.38, 19.691], [2.44, 5.555, 18.045], [7.029, 4.452, 14.136], [8.922, 1.506, 15.184], [3.625, 2.996, 14.792], [0.926, 1.846, 15.579], [1.881, 8.206, 19.492], [0.514, 9.597, 20.658], [9.884, 6.823, 14.846], [7.131, 4.417, 15.655], [3.075, 5.286, 13.759], [10.004, 2.066, 16.103], [6.292, 10.729, 15.607], [0.254, 1.745, 19.443], [5.125, 1.425, 14.339], [4.089, 5.25, 15.894], [9.904, 1.21, 17.383], [4.557, 6.761, 14.302], [4.842, 7.852, 16.09], [8.457, 4.896, 13.574], [3.075, 4.408, 15.015]]}, "run_times": ["melt and quench of 2 cells with the learned potential PET-MAD, 64 runs (168 atoms): 2,691 to 5,800 s each on 4 vCPUs (AMD EPYC, Intel Xeon).", "r²SCAN relaxation, 128 runs (168 atoms): 142 to 1,393 s each on 16 vCPUs (AMD EPYC, Intel Xeon).", "HSE06 single point, 4 runs (168 atoms): 432 to 876 s each on 16 vCPUs (AMD EPYC, Intel Xeon)."]}